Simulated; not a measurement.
{"material": "Al(001) on TaN(10−10) (tungsten carbide structure)", "family": "metal films on ceramics with which they would react", "design": {"metal": "Al(001)", "substrate": "theta-TaN(10-10)"}, "interface": "Al(001) on TaN(10−10) (tungsten carbide structure)", "metal_structure": "fcc", "model": "A clean film on a clean face, at 0 K. It is strained to a common cell with at least six of its atoms to a layer, and never to a smaller one or a multiple of that, even where the two lattices match, so it usually meets the face at many different sites. The work of adhesion is the work to part them, or twice the metal's surface energy if that is less. The contact angle follows from it by the Young–Dupré equation.", "method": "r²SCAN+rVV10 with PAW at 450 eV, in the DFT code. The learned potential PET-MAD searched for the face's reconstruction and the film's placing, and DFT relaxed the lowest that it found, with the ceramic's lower half held and the film's outer layers rigid. There is no dipole correction. Each material's crystal and surface energy, and an insulator's band edges, were calculated once beforehand, and aren't among this design's timed runs.", "check_against_measurements": {"summary": "This method failed its check. On 45 pairs that would react, changes in the work of adhesion were 1.3 J/m² from those of liquid drops, mostly read at second hand, where 0.45 was allowed and predicting none gives 0.94. Under half of the large changes had the right sign. The drops' works were divided by 0.78, for temperature. A real drop lies on the products of its reaction, while this film lies on the unreacted crystal. The angle was not scored, and the height and any barrier are unchecked.", "properties": {}}, "work_of_adhesion_J_per_m2": 1.83, "work_to_part_J_per_m2": 1.83, "work_to_part_before_sides_relax_J_per_m2": 2.44, "work_to_part_by_PET_MAD_J_per_m2": 1.34, "given_back_as_sides_relax_J_per_m2": {"film": 0.36, "ceramic": 0.25}, "contact_angle_degrees": 58, "metal_surface_energy_J_per_m2": 1.2, "ceramic_surface_energy_mean_of_both_faces_J_per_m2": 2.44, "first_layer_above_highest_ceramic_atom_angstrom": 1.9, "first_layer_to_nearest_ceramic_atom": {"Al–Ta": {"least_angstrom": 2.9, "mean_angstrom": 3.04, "film_atoms": 10, "film_atoms_near_the_least": 8, "near_means_within_angstrom": 0.35}, "Al–N": {"least_angstrom": 1.9, "mean_angstrom": 2.09, "film_atoms": 10, "film_atoms_near_the_least": 9, "near_means_within_angstrom": 0.35}}, "in_the_top_angstrom_of_a_cell_of_the_bare_face": "1 N and 1 Ta", "area_angstrom2": 75.9, "film_principal_strains": [-0.0147, -0.0314], "angle_as_laid_between_film_shortest_in_plane_bond_and_face_shortest_repeat_degrees": 18.7, "k_mesh": [3, 3, 1], "crystals": ["TaN is indexed in P-6m2, with a = 2.930 Å, c = 2.880 Å, as DFT relaxed it. It started from the Crystallography Open Database's entry 1538016, which PET-MAD relaxed first."], "structure_relaxed_by_PET_MAD": {"cell_angstrom": [[0.0, 8.64, 0.0], [-8.789, 0.0, 0.0], [0.0, 0.0, 27.71]], "elements": ["Ta", "Ta", "Ta", "Ta", "Ta", "Ta", "Ta", "Ta", "Ta", "N", "N", "N", "N", "N", "N", "N", "N", "N", "Ta", "Ta", "Ta", "Ta", "Ta", "Ta", "Ta", "Ta", "Ta", "N", "N", "N", "N", "N", "N", "N", "N", "N", "Ta", "Ta", "Ta", "Ta", "Ta", "Ta", "Ta", "Ta", "Ta", "N", "N", "N", "N", "N", "N", "N", "N", "N", "Ta", "Ta", "Ta", "Ta", "Ta", "Ta", "Ta", "Ta", "Ta", "N", "N", "N", "N", "N", "N", "N", "N", "N", "Al", "Al", "Al", "Al", "Al", "Al", "Al", "Al", "Al", "Al", "Al", "Al", "Al", "Al", "Al", "Al", "Al", "Al", "Al", "Al", "Al", "Al", "Al", "Al", "Al", "Al", "Al", "Al", "Al", "Al", "Al", "Al", "Al", "Al", "Al", "Al", "Al", "Al", "Al", "Al"], "positions_angstrom": [[-1.488, 7.183, 5.958], [-4.418, 7.183, 5.958], [-7.348, 7.183, 5.958], [-1.488, 1.423, 5.958], [-4.418, 1.423, 5.958], [-7.348, 1.423, 5.958], [-1.488, 4.303, 5.958], [-4.418, 4.303, 5.958], [-7.348, 4.303, 5.958], [-0.025, 8.622, 5.5], [-2.955, 8.622, 5.5], [-5.885, 8.622, 5.5], [-0.025, 2.862, 5.5], [-2.955, 2.862, 5.5], [-5.885, 2.862, 5.5], [-0.025, 5.742, 5.5], [-2.955, 5.742, 5.5], [-5.885, 5.742, 5.5], [-8.789, 8.639, 8.303], [-2.93, 8.639, 8.303], [-5.859, 8.639, 8.303], [-8.789, 2.879, 8.303], [-2.93, 2.879, 8.303], [-5.859, 2.879, 8.303], [-8.789, 5.759, 8.303], [-2.93, 5.759, 8.303], [-5.859, 5.759, 8.303], [-1.465, 1.44, 9.175], [-4.395, 1.44, 9.175], [-7.324, 1.44, 9.175], [-1.465, 4.32, 9.175], [-4.395, 4.32, 9.175], [-7.324, 4.32, 9.175], [-1.465, 7.2, 9.175], [-4.395, 7.2, 9.175], [-7.324, 7.2, 9.175], [-1.467, 0.0, 10.853], [-4.4, -0.001, 10.858], [-7.326, 0.005, 10.859], [-1.463, 2.88, 10.854], [-4.395, 2.877, 10.867], [-7.322, 2.884, 10.867], [-1.459, 5.761, 10.853], [-4.391, 5.756, 10.859], [-7.317, 5.762, 10.858], [-8.794, 1.444, 11.689], [-2.936, 1.428, 11.689], [-5.866, 1.451, 11.715], [-8.78, 4.33, 11.69], [-2.921, 4.314, 11.689], [-5.85, 4.307, 11.714], [-8.787, 7.207, 11.686], [-2.927, 7.192, 11.686], [-5.858, 7.199, 11.689], [-8.813, 8.653, 13.404], [-2.942, 8.62, 13.402], [-5.885, 8.636, 13.413], [-8.798, 2.902, 13.409], [-2.922, 2.859, 13.407], [-5.859, 2.882, 13.487], [-8.775, 5.782, 13.402], [-2.905, 5.749, 13.403], [-5.831, 5.764, 13.412], [-1.495, 1.423, 14.162], [-4.404, 1.373, 14.179], [-7.398, 1.453, 14.191], [-1.434, 4.337, 14.164], [-4.317, 4.305, 14.19], [-7.313, 4.388, 14.178], [-1.464, 7.2, 14.171], [-4.372, 7.172, 14.165], [-7.344, 7.228, 14.172], [-5.852, 11.542, 16.607], [-4.766, 9.256, 15.984], [-4.444, 6.534, 16.007], [-3.538, 12.57, 16.004], [-8.156, 10.504, 16.002], [-7.273, 7.894, 16.008], [-6.963, 5.179, 15.977], [-2.107, 10.13, 16.017], [-10.244, 7.213, 16.07], [-9.597, 12.935, 16.018], [-4.957, 13.349, 18.214], [-4.013, 10.667, 18.211], [-3.202, 8.108, 17.98], [-2.365, 5.499, 17.994], [-7.689, 12.413, 18.214], [-6.741, 9.732, 18.215], [-5.849, 7.22, 18.207], [-10.248, 11.54, 18.223], [-9.334, 8.945, 17.989], [-8.496, 6.336, 17.998], [-5.848, 11.544, 20.216], [-4.969, 8.952, 20.216], [-4.09, 6.36, 20.216], [-3.211, 12.408, 20.216], [-8.485, 10.68, 20.216], [-7.606, 8.088, 20.216], [-6.727, 5.496, 20.216], [-2.332, 9.816, 20.216], [-10.243, 7.224, 20.216], [-9.364, 13.272, 20.216], [-4.969, 13.272, 22.21], [-4.09, 10.68, 22.21], [-3.211, 8.088, 22.21], [-2.332, 5.496, 22.21], [-7.606, 12.408, 22.21], [-6.727, 9.816, 22.21], [-5.848, 7.224, 22.21], [-10.243, 11.544, 22.21], [-9.364, 8.952, 22.21], [-8.485, 6.36, 22.21]]}, "structure_relaxed_by_DFT": {"cell_angstrom": [[0.0, 8.64, 0.0], [-8.789, 0.0, 0.0], [0.0, 0.0, 27.71]], "elements": ["Ta", "Ta", "Ta", "Ta", "Ta", "Ta", "Ta", "Ta", "Ta", "N", "N", "N", "N", "N", "N", "N", "N", "N", "Ta", "Ta", "Ta", "Ta", "Ta", "Ta", "Ta", "Ta", "Ta", "N", "N", "N", "N", "N", "N", "N", "N", "N", "Ta", "Ta", "Ta", "Ta", "Ta", "Ta", "Ta", "Ta", "Ta", "N", "N", "N", "N", "N", "N", "N", "N", "N", "Ta", "Ta", "Ta", "Ta", "Ta", "Ta", "Ta", "Ta", "Ta", "N", "N", "N", "N", "N", "N", "N", "N", "N", "Al", "Al", "Al", "Al", "Al", "Al", "Al", "Al", "Al", "Al", "Al", "Al", "Al", "Al", "Al", "Al", "Al", "Al", "Al", "Al", "Al", "Al", "Al", "Al", "Al", "Al", "Al", "Al", "Al", "Al", "Al", "Al", "Al", "Al", "Al", "Al", "Al", "Al", "Al", "Al"], "positions_angstrom": [[-1.488, 7.183, 5.958], [-4.418, 7.183, 5.958], [-7.348, 7.183, 5.958], [-1.488, 1.423, 5.958], [-4.418, 1.423, 5.958], [-7.348, 1.423, 5.958], [-1.488, 4.303, 5.958], [-4.418, 4.303, 5.958], [-7.348, 4.303, 5.958], [-0.025, 8.622, 5.5], [-2.955, 8.622, 5.5], [-5.885, 8.622, 5.5], [-0.025, 2.862, 5.5], [-2.955, 2.862, 5.5], [-5.885, 2.862, 5.5], [-0.025, 5.742, 5.5], [-2.955, 5.742, 5.5], [-5.885, 5.742, 5.5], [-8.789, 8.639, 8.303], [-2.93, 8.639, 8.303], [-5.859, 8.639, 8.303], [-8.789, 2.879, 8.303], [-2.93, 2.879, 8.303], [-5.859, 2.879, 8.303], [-8.789, 5.759, 8.303], [-2.93, 5.759, 8.303], [-5.859, 5.759, 8.303], [-1.465, 1.44, 9.175], [-4.395, 1.44, 9.175], [-7.324, 1.44, 9.175], [-1.465, 4.32, 9.175], [-4.395, 4.32, 9.175], [-7.324, 4.32, 9.175], [-1.465, 7.2, 9.175], [-4.395, 7.2, 9.175], [-7.324, 7.2, 9.175], [-1.467, 0.0, 10.853], [-4.399, -0.001, 10.853], [-7.326, 0.004, 10.854], [-1.464, 2.881, 10.85], [-4.399, 2.878, 10.862], [-7.318, 2.883, 10.862], [-1.461, 5.761, 10.853], [-4.391, 5.758, 10.854], [-7.318, 5.762, 10.853], [-8.795, 1.445, 11.703], [-2.936, 1.432, 11.702], [-5.867, 1.445, 11.719], [-8.78, 4.33, 11.701], [-2.922, 4.317, 11.702], [-5.85, 4.317, 11.718], [-8.789, 7.207, 11.71], [-2.928, 7.196, 11.71], [-5.858, 7.201, 11.705], [-8.807, 8.653, 13.395], [-2.942, 8.626, 13.394], [-5.878, 8.639, 13.398], [-8.797, 2.898, 13.392], [-2.92, 2.865, 13.392], [-5.858, 2.882, 13.456], [-8.774, 5.777, 13.394], [-2.909, 5.75, 13.395], [-5.837, 5.764, 13.397], [-1.501, 1.418, 14.125], [-4.414, 1.383, 14.116], [-7.385, 1.464, 14.124], [-1.427, 4.344, 14.121], [-4.331, 4.3, 14.124], [-7.301, 4.38, 14.113], [-1.464, 7.203, 14.163], [-4.372, 7.164, 14.127], [-7.343, 7.24, 14.126], [-5.856, 11.534, 16.721], [-4.685, 9.374, 15.949], [-4.507, 6.633, 15.996], [-3.655, 12.636, 15.958], [-8.053, 10.421, 15.959], [-7.206, 7.782, 15.996], [-7.042, 5.045, 15.943], [-2.018, 10.189, 16.0], [-10.236, 7.201, 16.066], [-9.695, 12.867, 15.996], [-4.938, 13.335, 18.34], [-4.022, 10.647, 18.341], [-3.214, 8.084, 18.076], [-2.338, 5.48, 18.085], [-7.686, 12.423, 18.341], [-6.766, 9.736, 18.341], [-5.849, 7.217, 18.336], [-10.248, 11.534, 18.348], [-9.364, 8.948, 18.083], [-8.482, 6.348, 18.098], [-5.852, 11.536, 20.347], [-4.973, 8.944, 20.347], [-4.094, 6.352, 20.347], [-3.215, 12.4, 20.347], [-8.489, 10.672, 20.347], [-7.61, 8.08, 20.347], [-6.731, 5.488, 20.347], [-2.336, 9.808, 20.347], [-10.247, 7.216, 20.347], [-9.368, 13.264, 20.347], [-4.973, 13.264, 22.342], [-4.094, 10.672, 22.342], [-3.215, 8.08, 22.342], [-2.336, 5.488, 22.342], [-7.61, 12.4, 22.342], [-6.731, 9.808, 22.342], [-5.852, 7.216, 22.342], [-10.247, 11.536, 22.342], [-9.368, 8.944, 22.342], [-8.489, 6.352, 22.342]]}, "notes_on_the_results": {"warnings": ["By PET-MAD's energies of known phases, these two would react, by 0.35 eV an atom. This is their contact before any new phase has grown."]}, "run_times": ["search of a film's placings with PET-MAD (112 atoms): 98 s on 16 vCPUs (AMD EPYC).", "r²SCAN+rVV10 relaxation of a slab, 5 runs (40 to 112 atoms): 31 to 187 s each on 16 vCPUs (Intel Xeon)."]}